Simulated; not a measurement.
{"formula": "CaGe2O5", "space_group": "Pbam", "property": "point defect", "of": {"defect": "interstitial H"}, "method": {"name": "r²SCAN supercell at one k-point, searched from several starting structures in PBEsol, corrected for its size, and set against HSE06's band edges", "program": "VASP 6.6.1, with our DFT code for the band edges and the permittivity, and pydefect 0.10.1 for the correction", "known_error": "Hydrogen's levels were 0.07 eV from measured ones on average in eight semiconductors, though in wide gaps it came out deep where a shallow state is also seen; formation energies were 0.5 eV off for Schottky and Frenkel pairs, nearly all in halides, and a like calculation of neutral oxygen vacancies was 0.8 eV off."}, "notes": ["Charges from +1 to −1 were calculated, in a supercell of 128 atoms whose images lie 11.4 Å apart. There, at one mean-value k-point, away from Γ, VASP relaxed eleven defect structures with PBEsol, and then, with r²SCAN, the best at each charge that the defect held. A relaxation stops, often at its first step in the second functional, once it is predicted to gain under 4 meV more in the first or 8 meV in the second, and that gain is counted. One that runs out of steps may have up to 50 meV left. The size correction (after Kumagai and Oba) uses a static permittivity of 9.2 to 10.8 by axis.", "Only its likeliest places were calculated, so a lower one may have been missed. Only the nearest neighbours are listed, so longer bonds may be left out. HSE06 often makes so wide a gap too narrow, by a few tenths of an eV or, in the widest, by over 2 eV, so levels may lie further from one edge or both than is given, and one just inside the true gap may be missed. The edges' error also passes into the formation energies of charged states, and of those with a shallow or localised carrier.", "The remaining notes are on the crystal's structure and ground state.", "The measured crystal that matches it was made under high pressure, and may be only metastable at normal pressure.", "The gap in r²SCAN is typically 20 to 30% too narrow, by our tests."], "caution": "Some of these results are doubtful; see the notes after them.", "values": {"host_band_gap_eV": 4.88, "stable_charges": [1, -1], "transition_levels": [{"charges": "+1/-1", "above_valence_band_eV": 4.01, "below_conduction_band_eV": 0.87}], "formation_energy_with_fermi_level_at_valence_band_top_eV": {"+1": -1.95, "-1": 6.07}, "formation_energy_with_fermi_level_in_mid_gap_eV": 0.49, "growth_for_these_energies": {"favours_the_defect": "most", "chemical_potentials_from_elements_at_0_K_eV": {"H": -0.71}, "in_equilibrium_with": ["H₂ gas at 1000 K and 1 bar"]}}, "structure": {"cell": {"a": 7.314, "b": 8.294, "c": 5.722}, "sites": [["Ca", "4g", 0.1352, 0.3337, 0], ["Ge", "4e", 0, 0, 0.2466], ["Ge", "4h", 0.1086, 0.6458, 0.5], ["O", "4f", 0, 0.5, 0.2918], ["O", "4g", 0.1573, 0.0552, 0], ["O", "4h", 0.1567, 0.0719, 0.5], ["O", "8i", 0.1057, 0.7926, 0.2602]], "relaxed_in": "r²SCAN", "starting_structure": "a measured one from the Crystallography Open Database"}, "ground_state": {"method": "r²SCAN", "program": "our DFT code", "energy_above_hull_meV_per_atom": 0, "magnetic_order": "none"}, "notes_on_the_results": {"notes": ["Aligned by the mean electrostatic potential, HSE06's valence-band top lies 0.79 eV below r²SCAN's, and its conduction-band bottom 0.33 eV above r²SCAN's, whose gap is 3.76 eV with the supercell's settings. Unless it is said below, a deep level stays put while those edges move, so its depth changes by that edge's shift.", "The level (+1/−1) takes more than one electron at once (negative U), and there the charge 0 lies 0.69 eV higher with its electron self-trapped (and its self-interaction taken out).", "At a charge of +1, it has 1 O at 0.99 Å. At a charge of −1, it has 1 Ge at 1.53 Å.", "These further numbers aren't settled. The distortion that traps the electron costs 1.41 eV, so that its light would peak at 3.30 eV.", "With the Fermi level at the valence-band top, the formation energy is 2.75 eV at a charge of 0. By these runs that charge is never stable.", "H₂ is taken as no richer than at 1000 K and 1 bar, and all else is at 0 K. Steam and hydrogen's other gaseous compounds are counted only as solids at 0 K, so in a crystal that hydrogen reduces easily the true formation energy is higher. With the Fermi level less than 1.95 eV above the valence-band top its energy is below zero, so it would form until it had pushed the Fermi level back."]}, "run_times": {"this_property": ["Our DFT code, r²SCAN single point (32 atoms, 24 k-points): 15 s on 4 vCPUs (AMD EPYC).", "Our DFT code, HSE06 single point with band energies (32 atoms, 16 k-points, bands at 1 k-point): 75 s on 16 vCPUs (AMD EPYC).", "Our DFT code, r²SCAN single point with band energies (32 atoms, 60 k-points, bands at 4 k-points): 20 s on 4 vCPUs (AMD EPYC).", "Our DFT code, r²SCAN DFPT Γ-point phonons, permittivity and Born charges with their ground state (32 atoms, 24 k-points, further k-points of its own for the field's response): 90 s on 16 vCPUs (AMD EPYC).", "pydefect, finite-size charge corrections, 18 runs: 2 to 4 s each on 4 vCPUs, summing to 41 s.", "Its runs, timed or not, include those on the perfect crystal, and any on an element, but not those behind its hull of competing phases."]}}